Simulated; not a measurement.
{"material": "amorphous Hf₇₈Si₂₂ oxide", "nominal_atomic_percent": {"Hf": 26.0, "O": 66.67, "Si": 7.33}, "how_its_cells_were_made": "The learned potential PET-MAD-S 1.6 cooled 6 melts of about 100 atoms (starting temperature 4200 to 4500 K) at 93 to 99 K/ps, with its pressure corrected to DFT's, to 45% of their starting temperature, and then to 300 K in a few ps. VASP, in r²SCAN+rVV10 without spin, then relaxed each glass's atoms and volume at 0 K. Springs kept the hot anions from pairing. So fast a quench leaves more disorder than a real glass has, and the composition may really crystallise or unmix.", "cells": 6, "density": {"method": "The volume that VASP's r²SCAN+rVV10 gave after the learned potential's quench.", "known_error": "It was 4% from the measured density (root mean square) in 45 oxide glasses and dense films.", "g_per_cm3": 7.71}, "thermal_conductivity": {"method": "Calculated by the harmonic theory of Allen and Feldman, in r²SCAN+rVV10 without spin, by our plane-wave PAW DFT code. That relaxed each cell's atoms again at its volume, to 0.003 eV/Å, and found its force constants by perturbation theory, at 500 eV and Γ. They were interpolated to 4×4×4 wavevectors, with the long-ranged forces of the Born charges. A mode's diffusivity sums its couplings to the others by the heat flux, and we gave that sum's delta function a Gaussian's standard deviation of 1.2 meV, which is four spacings of the lower half of the modes. The modes have Bose–Einstein statistics, and the structure is frozen at every temperature. Anharmonicity, the long free paths of sound waves, any electrons' heat and a film's interfaces are left out.", "known_error": "It usually reads low, and it failed its check on films. For about 55 bulk oxide glasses at room temperature, it gave a median 0.8 of the measured value, and 0.65 to 1.1 for eight in ten. About a quarter of those were measured as diffusivities, which we multiplied by our own heat capacities. For 19 oxide and nitride films the median was 0.8 too, but that range was 0.5 to 1.6, and it predicted the changes between one laboratory's films no better than assuming none. In–Zn and In–Ga–Zn oxides read 0.45 to 0.75, and no oxide of Hf or Zr could be checked. Other temperatures are nearly unchecked, and the cold values can be much lower still, as Si₃N₄'s was at 100 K.", "numerical_tests": "In tests on three to fourteen oxide cells each, other k-points, a higher cutoff or HSE06 moved the value at 300 K by under 2%. Twice the atoms moved Al₂O₃'s by 2%, and SiO₂'s by −1 ± 8%. VASP's force constants, with our own sum, agreed within 3% in two cells.", "cautions": ["Some of these results are doubtful; see the notes after them."], "at_300_k_w_per_m_k": 0.704, "its_standard_error_over_the_cells": 0.01, "by_cell_at_300_k_w_per_m_k": {"1": 0.73, "2": 0.658, "3": 0.707, "4": 0.672, "5": 0.715, "6": 0.743}, "thermal_diffusivity_at_300_k_mm2_per_s": 0.301, "by_temperature_w_per_m_k": {"100 K": 0.355, "150 K": 0.483, "200 K": 0.58, "250 K": 0.652, "300 K": 0.704, "400 K": 0.772, "500 K": 0.81, "600 K": 0.834}, "notes_on_the_results": {"cautions": ["In cells 1 and 6, some interpolated modes away from Γ are imaginary, and are left out.", "In cell 1, halving or doubling the Gaussian changes the value at 100 K by 19%."]}}, "minimum_thermal_conductivity": {"method": "Cahill and Pohl's formula, for comparison, with the speeds of sound from Voigt's averages of VASP's r²SCAN+rVV10 elastic constants. For those a learned potential proposed how the ions follow a strain.", "known_error": "For about 75 oxides and nitrides, the value at 300 K was a median 1.0 times the measured one, and 0.7 to 1.6 for eight in ten. Such cells' Young's moduli average about a fifth under the measured ones, so the speeds are probably a tenth low.", "longitudinal_and_transverse_speeds_km_per_s": [4.53, 2.47], "at_300_k_w_per_m_k": 0.88, "at_high_temperature_w_per_m_k": 0.97}, "thermodynamics": {"method": "Our harmonic sums over the same r²SCAN+rVV10 modes of our DFT code, at constant volume.", "known_error": "They weren't checked against measurements. They leave out anharmonicity, expansion, the glass transition and the configurational entropy.", "heat_capacity_j_per_g_k": {"100 K": 0.126, "150 K": 0.187, "200 K": 0.236, "250 K": 0.274, "300 K": 0.304, "400 K": 0.343, "500 K": 0.366, "600 K": 0.381}, "vibrational_entropy_at_300_k_j_per_k_and_mole_of_atoms": 19.0, "zero_point_energy_mev_per_atom": 75.4}, "vibrations": {"method": "Our sums over the same harmonic r²SCAN+rVV10 modes and Allen–Feldman diffusivities of our DFT code, with the cells pooled. A participation ratio is 1 where all atoms share a mode's energy equally.", "known_error": "They weren't checked against measurements. In four cells of various glasses, VASP's wavenumbers agreed within about 5 cm⁻¹ (root mean square). So small a cell describes the lowest band poorly, and overstates a localised mode's participation ratio.", "columns": ["per cent of the modes", "their mean diffusivity in mm²/s", "per cent of the conductivity at 300 K", "their mean participation ratio at Γ", "per cent of the infrared intensity at Γ, by the Born charges of every cell"], "by_wavenumber_per_cm": {"0 to 100": [9.4, 0.528, 22.8, 0.21, 0.7], "100 to 200": [17.5, 0.331, 25.6, 0.29, 4.2], "200 to 300": [14.7, 0.241, 14.5, 0.35, 12.1], "300 to 400": [12.6, 0.256, 11.8, 0.33, 18.5], "400 to 500": [12.7, 0.261, 10.5, 0.31, 18.6], "500 to 600": [11.4, 0.257, 7.8, 0.29, 13.1], "600 to 700": [7.1, 0.272, 4.2, 0.24, 7.1], "700 to 800": [4.9, 0.169, 1.5, 0.13, 5.5], "800 to 900": [3.8, 0.108, 0.6, 0.08, 5.8], "900 to 1000": [3.5, 0.096, 0.3, 0.07, 7.1], "1000 to 1100": [2.1, 0.136, 0.2, 0.06, 6.2], "1100 to 1200": [0.4, 0.118, 0.0, 0.03, 1.0]}}, "dielectric_response": {"method": "Perturbation theory in r²SCAN+rVV10 by our DFT code, on a shifted 2×2×2 mesh, with the ions' part from the harmonic modes at Γ. One soft mode can dominate that part in a cell, so these are medians over every cell.", "known_error": "These weren't themselves checked against measurements. In 356 oxide cells both constants were a median 2% above those of a method in VASP, whose static constant erred by about 25% against measured oxides. That one was 1.6 to 1.8 times too high for five of nine films with much La or Zr, and only 0.4 to 0.6 of the four highest measured constants, those of Nb₂O₅, SrTa₂O₆, LaLuO₃ and a bismuth borate.", "electronic_dielectric_constant": 3.83, "static_dielectric_constant": 15.6, "mean_born_charges_e": {"Hf": 4.85, "O": -2.29, "Si": 3.57}}, "run_times": ["r²SCAN+rVV10 relaxation, perturbation theory with a field and Allen–Feldman sums in our DFT code, 6 runs (99 to 102 atoms): 717 to 896 s each on 16 vCPUs (AMD EPYC)."]}